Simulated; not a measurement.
{"material": "ZrN on InGaP₂(001)", "family": "semiconductors under one contact", "design": {"semiconductor": "InGaP2", "face": "(001)", "contact": "ZrN"}, "name": "ZrN on InGaP₂(001)", "semiconductor": "InGaP2", "semiconductor_face": "(001)", "contact": "ZrN", "contact_structure": "rock salt", "contact_space_group": "Fm-3m", "spin": "none, so any magnetic order is left out", "terminating_element": null, "segregated_element": null, "method": "Periodic cells of alternating semiconductor and contact, each with two interfaces and its own orientation of the contact, which takes the strain. The learned potential PET-MAD chose each cell's endings and arrangement. Our DFT code then relaxed all but the semiconductor's middle in r²SCAN (PAW, 480 eV). A barrier joins r²SCAN's Fermi level to the bulk's HSE06 band edges through the electrostatic potential in that middle, with spin–orbit coupling in the valence edge. It and the interface energy are means of the cell's two interfaces. The interface energy is against the bulk semiconductor and the strained contact, whose strain energy is the learned potential's, at the chemical potentials given, which are in the middle of any range that is left free, and against the pure element for any added atoms. That with no reservoir has each cell at the potentials that favour it least, of those that the two crystals allow with the difference between the two mixed elements held as given. A relaxation has settled once its forces are under 0.12 eV/Å and the next step promises under 0.03 eV, or once they are under 0.35 eV/Å and two steps have gained under 0.03 eV.", "check_against_measurements": {"summary": "The calculated electron barriers were compared with 84 published values, for cleanly laid metals and a few silicides on 16 semiconductors, and their difference between two semiconductors under one contact was 0.42 eV off (root mean square), or 0.38 eV without two partly finished cases. Diamond, SiC, GaN and ZnO were then set aside, as their barriers had been 0.6 to 1.2 eV off in separate checks of changing the contact, and on the other eleven it was 0.30 eV off, against 0.58 eV for predicting none, with barriers that were 0.16 eV too low on average, and nearly 0.4 eV on ZnS, ZnTe and CdTe. The difference between two contacts on one III–V crystal was worse than predicting none, and so was that between two nitrides or other such compounds on Si or Ge. On Ge, counting a later comparison, six of the seven contacts that were calculated under 0.35 eV measure 0.49 to 0.60. The ordered alloys, InAs, GaSb, AlSb, AlP, BP, BAs, BeTe, CdSe, the polar faces of CdS, compound contacts on any of these but Si and Ge, hole barriers, interface energies and the effect of changing the face are unchecked.", "properties": {"electron barrier": {"bar": "missed, with an error in a change of 0.42 eV, against a bar of 0.40 and 1.50 for predicting no change, once two partly finished cases are counted", "least_change_taken_as_resolved": "0.45 eV"}}, "failed": {"a barrier's change between two contacts on one III–V crystal": "an error in a change of 0.22 eV, against a bar of 0.40 and 0.17 for predicting no change", "a barrier's change between two nitrides or other such compounds on Si or Ge": "an error in a change of 0.36 eV, against a bar of 0.40 and 0.26 for predicting no change"}}, "notes": ["every interface is clean and at 0 K; the search lets the outer 3 to 4 Å of each crystal mix, which for a reactive metal can take up most or all of the contact, as that may be only 11 Å thick", "the search is short and can miss the lowest arrangement, and the barriers have no image lowering or band bending", "the k-mesh is shifted to leave out the zone's centre, so states at a band's very edge aren't sampled; a negative barrier means that the Fermi level lies in the band, and its size is rough", "VASP supplied the band edges' small steps from the k-mesh to the true extrema, and the spin–orbit shift", "the two mixed elements' chemical potentials differ as the energies of formation of InP and GaP do, or as nearly as the contact allows", "InGaP₂ is an ordered crystal, which stands for the alloy with equal parts"], "caution": "Some of these results are doubtful; see the notes after them.", "electron_barrier_eV": 0.71, "hole_barrier_eV": 1.03, "hse06_band_gap_eV": 1.73, "interface_energy_J_per_m2": 1.18, "interface_energy_with_no_reservoir_J_per_m2": 2.14, "values_are": "means over the cells", "cells_without_a_result": 0, "barrier_standard_error_eV": 0.18, "barrier_standard_error_is": "from these cells' scatter", "chemical_potentials_against_the_elements_eV": {"In": -0.35, "Ga": -0.64, "P": -0.35, "Zr": -1.94, "N": -1.94}, "cells": [{"contact_face": "(100)", "contact_strains_percent": [-2.4, -2.4], "area_angstrom2": 80.1, "formula": "Ga20In20N48P46Zr48", "electron_barrier_eV": 1.06, "hole_barrier_eV": 0.67, "interface_energy_J_per_m2": 0.95, "k_mesh": [4, 4, 1], "largest_force_eV_per_angstrom": 0.026, "relaxation_settled": true, "thickest_mixed_layer_angstrom": 0.0, "contact_atoms": 96, "contact_atoms_over_3.6_angstrom_from_the_semiconductors": 67, "structure_from_the_learned_potential": {"lattice_angstrom": [[4.002, 8.004, 0.0], [-8.004, 4.002, 0.0], [0.801, -2.466, 39.793]], "species": ["N", "N", "Zr", "N", "Zr", "Zr", "Zr", "Zr", "Zr", "N", "Zr", "Zr", "N", "N", "N", "N", "N", "Zr", "N", "N", "N", "N", "Zr", "N", "N", "N", "Zr", "Zr", "Zr", "Zr", "Zr", "Zr", "P", "P", "P", "P", "P", "In", "In", "In", "In", "In", "P", "P", "P", "P", "P", "Ga", "Ga", "Ga", "Ga", "Ga", "P", "P", "P", "P", "P", "In", "In", "In", "In", "In", "P", "P", "P", "P", "P", "Ga", "Ga", "Ga", "Ga", "Ga", "P", "P", "P", "P", "P", "In", "In", "In", "In", "In", "P", "P", "P", "P", "P", "Ga", "Ga", "Ga", "Ga", "Ga", "P", "P", "P", "P", "P", "In", "In", "In", "In", "In", "P", "P", "P", "P", "P", "Ga", "Ga", "Ga", "Ga", "Ga", "P", "P", "P", "P", "P", "P", "Zr", "Zr", "Zr", "N", "Zr", "Zr", "N", "N", "Zr", "N", "N", "Zr", "Zr", "N", "N", "N", "Zr", "Zr", "N", "Zr", "N", "N", "N", "N", "Zr", "Zr", "Zr", "Zr", "N", "Zr", "N", "N", "N", "N", "N", "N", "N", "N", "N", "N", "Zr", "Zr", "Zr", "Zr", "Zr", "Zr", "Zr", "Zr", "N", "N", "N", "N", "N", "N", "N", "N", "Zr", "Zr", "Zr", "Zr", "Zr", "Zr", "Zr", "Zr"], "cartesian_positions_angstrom": [[-5.943, 6.004, -16.209], [0.066, 7.996, -16.227], [-1.9, 9.001, -16.278], [-4.936, 3.026, -16.181], [2.028, 6.994, -16.276], [-4.947, 7.968, -16.267], [-6.94, 4.035, -16.264], [-3.942, 5.027, -16.264], [-2.95, 1.984, -16.255], [-3.937, 10.002, -16.154], [0.06, 2.976, -16.248], [-0.92, 6.004, -16.242], [-2.913, 7.016, -16.155], [-0.958, 0.981, -16.163], [1.063, 4.97, -16.161], [-1.941, 4.0, -16.154], [-1.902, 9.077, -14.059], [-3.934, 9.996, -13.987], [2.036, 6.917, -14.057], [-3.939, 5.076, -14.037], [-4.896, 7.98, -14.016], [0.036, 2.931, -13.995], [-4.952, 3.047, -13.921], [-2.975, 1.988, -13.985], [-6.963, 4.027, -13.948], [-0.897, 5.989, -13.945], [-2.902, 7.041, -13.846], [1.08, 4.948, -13.837], [-1.953, 3.999, -13.848], [-0.964, 0.952, -13.845], [0.068, 8.004, -13.424], [-5.921, 6.019, -13.437], [2.038, 8.111, -11.47], [-1.901, 7.929, -11.456], [1.245, 3.926, -11.36], [-4.989, 4.049, -11.318], [-2.749, 4.048, -11.23], [2.024, 5.988, -10.038], [-1.902, 9.97, -9.93], [-2.065, 1.994, -9.841], [-5.953, 6.068, -9.84], [-1.991, 6.043, -9.814], [-3.982, 10.022, -8.438], [-0.008, 1.977, -8.352], [0.064, 5.999, -8.353], [-3.991, 6.065, -8.259], [-0.017, 9.98, -8.242], [-4.015, 4.014, -6.998], [-3.994, 8.068, -7.018], [-0.01, -0.015, -7.056], [0.027, 4.003, -7.05], [0.002, 7.969, -6.997], [-6.025, 4.0, -5.715], [2.009, 4.013, -5.714], [2.014, 7.993, -5.712], [-1.983, 4.003, -5.727], [-2.002, 8.004, -5.702], [-2.001, 10.005, -4.164], [-6.003, 6.003, -4.164], [2.001, 6.003, -4.164], [-2.001, 2.001, -4.164], [-2.001, 6.003, -4.164], [0.0, 10.005, -2.616], [-4.002, 6.003, -2.616], [-4.002, 10.005, -2.616], [0.0, 2.001, -2.616], [0.0, 6.003, -2.616], [-4.002, 4.002, -1.308], [-4.002, 8.004, -1.308], [0.0, 0.0, -1.308], [0.0, 4.002, -1.308], [0.0, 8.004, -1.308], [-6.003, 4.002, 0.0], [2.001, 4.002, 0.0], [2.001, 8.004, 0.0], [-2.001, 4.002, 0.0], [-2.001, 8.004, 0.0], [-2.001, 10.005, 1.549], [-6.003, 6.003, 1.549], [2.001, 6.003, 1.549], [-2.001, 2.001, 1.549], [-2.001, 6.003, 1.549], [0.0, 10.005, 3.098], [-4.002, 6.003, 3.098], [-4.002, 10.005, 3.098], [0.0, 2.001, 3.098], [0.0, 6.003, 3.098], [-4.002, 4.002, 4.406], [-4.002, 8.004, 4.406], [0.0, 0.0, 4.406], [0.0, 4.002, 4.406], [0.0, 8.004, 4.406], [-5.986, 4.008, 5.711], [1.993, 3.961, 5.694], [2.011, 8.069, 5.718], [-2.015, 3.987, 5.716], [-2.005, 7.964, 5.706], [2.035, 6.008, 7.163], [-1.876, 9.979, 7.218], [-2.142, 5.967, 7.289], [-6.054, 5.99, 7.306], [-1.97, 2.051, 7.354], [-0.015, 5.978, 8.629], [-3.925, 10.004, 8.647], [-3.972, 1.957, 8.909], [-4.114, 6.022, 8.934], [0.007, 1.97, 8.973], [0.306, 4.119, 10.033], [0.017, 7.828, 10.101], [-3.861, 8.149, 10.126], [3.901, 7.816, 10.167], [-4.438, 3.959, 10.184], [-1.879, 8.013, 11.452], [1.952, 7.105, 11.41], [2.227, 4.844, 11.413], [-6.348, 3.758, 11.649], [-0.977, 4.38, 11.91], [-3.116, 4.181, 12.03], [-2.128, 9.581, 13.584], [-1.203, 6.489, 13.584], [-7.116, 4.516, 14.107], [-0.172, 8.55, 14.203], [-5.153, 8.531, 14.154], [1.835, 7.535, 14.166], [-1.136, 1.527, 14.243], [-3.152, 7.53, 14.251], [-4.126, 5.498, 14.204], [-6.136, 6.527, 14.259], [-4.123, 10.505, 14.259], [-3.136, 2.56, 14.223], [-0.141, 3.56, 14.261], [0.833, 5.576, 14.348], [-5.146, 3.475, 14.401], [-2.093, 4.608, 14.532], [-0.18, 8.523, 16.526], [-3.114, 7.552, 16.527], [-5.138, 8.537, 16.468], [-4.126, 10.521, 16.543], [1.853, 7.538, 16.48], [-7.139, 4.523, 16.48], [-4.136, 5.534, 16.496], [-3.146, 2.53, 16.501], [0.843, 5.562, 16.575], [-1.139, 1.517, 16.589], [-6.138, 6.533, 16.59], [-5.162, 3.503, 16.594], [-0.139, 3.542, 16.548], [-2.132, 4.562, 16.646], [-2.144, 9.526, 16.598], [-1.143, 6.552, 16.636], [-3.139, 7.537, 18.89], [-2.139, 4.54, 18.951], [0.859, 5.539, 18.894], [-6.14, 6.535, 18.907], [-5.142, 3.529, 18.905], [-0.141, 8.538, 18.879], [-1.141, 1.532, 18.912], [-4.139, 10.534, 18.892], [-7.149, 4.532, 18.891], [-2.145, 9.533, 18.937], [-3.141, 2.526, 18.908], [1.863, 7.537, 18.88], [-5.141, 8.536, 18.886], [-4.149, 5.54, 18.912], [-1.14, 6.548, 18.953], [-0.133, 3.528, 18.908], [-4.141, 5.534, 21.207], [-3.139, 2.537, 21.207], [-0.136, 3.534, 21.225], [-7.143, 4.532, 21.21], [-2.14, 9.54, 21.228], [-1.134, 6.536, 21.228], [1.863, 7.535, 21.199], [-5.144, 8.535, 21.194], [-4.144, 10.536, 21.223], [-3.142, 7.538, 21.236], [-0.137, 8.542, 21.23], [0.865, 5.534, 21.195], [-6.145, 6.53, 21.217], [-5.145, 3.534, 21.201], [-2.136, 4.535, 21.236], [-1.139, 1.531, 21.223]]}, "structure_relaxed_in_r2scan": {"lattice_angstrom": [[4.002, 8.004, 0.0], [-8.004, 4.002, 0.0], [0.797, -2.445, 39.899]], "species": ["N", "N", "Zr", "N", "Zr", "Zr", "Zr", "Zr", "Zr", "N", "Zr", "Zr", "N", "N", "N", "N", "N", "Zr", "N", "N", "N", "N", "Zr", "N", "N", "N", "Zr", "Zr", "Zr", "Zr", "Zr", "Zr", "P", "P", "P", "P", "P", "In", "In", "In", "In", "In", "P", "P", "P", "P", "P", "Ga", "Ga", "Ga", "Ga", "Ga", "P", "P", "P", "P", "P", "In", "In", "In", "In", "In", "P", "P", "P", "P", "P", "Ga", "Ga", "Ga", "Ga", "Ga", "P", "P", "P", "P", "P", "In", "In", "In", "In", "In", "P", "P", "P", "P", "P", "Ga", "Ga", "Ga", "Ga", "Ga", "P", "P", "P", "P", "P", "In", "In", "In", "In", "In", "P", "P", "P", "P", "P", "Ga", "Ga", "Ga", "Ga", "Ga", "P", "P", "P", "P", "P", "P", "Zr", "Zr", "Zr", "N", "Zr", "Zr", "N", "N", "Zr", "N", "N", "Zr", "Zr", "N", "N", "N", "Zr", "Zr", "N", "Zr", "N", "N", "N", "N", "Zr", "Zr", "Zr", "Zr", "N", "Zr", "N", "N", "N", "N", "N", "N", "N", "N", "N", "N", "Zr", "Zr", "Zr", "Zr", "Zr", "Zr", "Zr", "Zr", "N", "N", "N", "N", "N", "N", "N", "N", "Zr", "Zr", "Zr", "Zr", "Zr", "Zr", "Zr", "Zr"], "cartesian_positions_angstrom": [[-5.917, 5.996, -16.311], [0.089, 7.995, -16.336], [-1.902, 9.007, -16.293], [-4.913, 3.015, -16.194], [2.064, 6.975, -16.272], [-4.913, 7.98, -16.273], [-6.932, 4.011, -16.282], [-3.9, 5.018, -16.259], [-2.917, 1.996, -16.26], [-3.925, 9.996, -16.105], [0.06, 2.98, -16.279], [-0.909, 5.978, -16.28], [-2.901, 7.006, -16.184], [-0.936, 0.976, -16.179], [1.09, 4.973, -16.186], [-1.927, 3.992, -16.094], [-1.856, 9.053, -14.095], [-3.915, 9.985, -13.977], [2.036, 6.93, -14.081], [-3.934, 5.083, -14.051], [-4.884, 7.955, -14.053], [0.076, 2.92, -14.038], [-4.936, 3.051, -13.923], [-2.96, 1.964, -14.009], [-6.932, 4.04, -13.994], [-0.874, 6.007, -13.979], [-2.86, 7.044, -13.868], [1.096, 4.936, -13.854], [-1.922, 3.996, -13.846], [-0.956, 0.942, -13.866], [0.087, 8.002, -13.414], [-5.904, 6.025, -13.462], [2.058, 8.104, -11.477], [-1.924, 7.945, -11.479], [1.256, 3.913, -11.402], [-5.018, 4.043, -11.34], [-2.781, 4.052, -11.247], [2.017, 5.972, -10.041], [-1.9, 9.966, -9.927], [-2.072, 1.995, -9.843], [-5.96, 6.058, -9.844], [-2.004, 6.06, -9.821], [-3.986, 10.022, -8.441], [-0.01, 1.98, -8.355], [0.056, 5.989, -8.364], [-3.997, 6.062, -8.266], [-0.016, 9.967, -8.244], [-4.022, 4.008, -7.001], [-3.997, 8.068, -7.021], [-0.021, -0.014, -7.058], [0.024, 3.998, -7.048], [-0.003, 7.955, -6.998], [-6.032, 4.001, -5.72], [2.006, 4.014, -5.716], [2.005, 7.992, -5.714], [-1.99, 4.003, -5.731], [-2.006, 8.004, -5.706], [-2.001, 10.005, -4.164], [-6.003, 6.003, -4.164], [2.001, 6.003, -4.164], [-2.001, 2.001, -4.164], [-2.001, 6.003, -4.164], [0.0, 10.005, -2.616], [-4.002, 6.003, -2.616], [-4.002, 10.005, -2.616], [0.0, 2.001, -2.616], [0.0, 6.003, -2.616], [-4.002, 4.002, -1.308], [-4.002, 8.004, -1.308], [0.0, 0.0, -1.308], [0.0, 4.002, -1.308], [0.0, 8.004, -1.308], [-6.003, 4.002, 0.0], [2.001, 4.002, 0.0], [2.001, 8.004, 0.0], [-2.001, 4.002, 0.0], [-2.001, 8.004, 0.0], [-2.001, 10.005, 1.549], [-6.003, 6.003, 1.549], [2.001, 6.003, 1.549], [-2.001, 2.001, 1.549], [-2.001, 6.003, 1.549], [0.0, 10.005, 3.098], [-4.002, 6.003, 3.098], [-4.002, 10.005, 3.098], [0.0, 2.001, 3.098], [0.0, 6.003, 3.098], [-4.002, 4.002, 4.406], [-4.002, 8.004, 4.406], [0.0, 0.0, 4.406], [0.0, 4.002, 4.406], [0.0, 8.004, 4.406], [-5.988, 4.012, 5.714], [1.99, 3.97, 5.699], [2.012, 8.066, 5.723], [-2.014, 3.99, 5.718], [-2.007, 7.968, 5.711], [2.032, 6.01, 7.172], [-1.886, 9.984, 7.217], [-2.142, 5.968, 7.286], [-6.054, 5.997, 7.3], [-1.973, 2.05, 7.347], [-0.019, 5.989, 8.639], [-3.927, 9.998, 8.663], [-3.978, 1.958, 8.9], [-4.116, 6.021, 8.925], [0.005, 1.973, 8.968], [0.283, 4.116, 10.032], [-0.012, 7.842, 10.11], [-3.867, 8.135, 10.134], [3.909, 7.827, 10.167], [-4.42, 3.954, 10.168], [-1.9, 7.985, 11.474], [1.945, 7.112, 11.413], [2.215, 4.86, 11.412], [-6.327, 3.718, 11.641], [-0.996, 4.443, 11.901], [-3.12, 4.176, 12.022], [-2.12, 9.587, 13.611], [-1.195, 6.528, 13.615], [-7.096, 4.519, 14.05], [-0.174, 8.557, 14.202], [-5.153, 8.534, 14.129], [1.843, 7.547, 14.15], [-1.121, 1.539, 14.258], [-3.133, 7.549, 14.251], [-4.127, 5.502, 14.162], [-6.138, 6.538, 14.252], [-4.116, 10.515, 14.258], [-3.141, 2.574, 14.19], [-0.136, 3.582, 14.2], [0.828, 5.59, 14.34], [-5.152, 3.492, 14.394], [-2.082, 4.62, 14.499], [-0.156, 8.547, 16.542], [-3.114, 7.566, 16.504], [-5.127, 8.54, 16.406], [-4.124, 10.527, 16.52], [1.87, 7.56, 16.418], [-7.146, 4.546, 16.482], [-4.125, 5.56, 16.43], [-3.12, 2.539, 16.431], [0.87, 5.582, 16.567], [-1.144, 1.522, 16.549], [-6.114, 6.549, 16.58], [-5.14, 3.518, 16.59], [-0.134, 3.542, 16.526], [-2.134, 4.572, 16.588], [-2.14, 9.537, 16.564], [-1.142, 6.56, 16.618], [-3.121, 7.554, 18.974], [-2.125, 4.56, 19.016], [0.852, 5.552, 18.978], [-6.141, 6.55, 18.997], [-5.144, 3.535, 18.997], [-0.148, 8.542, 18.993], [-1.125, 1.544, 18.978], [-4.124, 10.547, 18.983], [-7.128, 4.551, 18.867], [-2.134, 9.55, 18.899], [-3.134, 2.547, 18.821], [1.874, 7.55, 18.799], [-5.137, 8.549, 18.8], [-4.149, 5.549, 18.828], [-1.137, 6.554, 18.92], [-0.125, 3.538, 18.873], [-4.134, 5.54, 21.201], [-3.137, 2.552, 21.208], [-0.115, 3.564, 21.197], [-7.112, 4.545, 21.186], [-2.114, 9.567, 21.206], [-1.104, 6.542, 21.202], [1.87, 7.539, 21.196], [-5.137, 8.557, 21.19], [-4.132, 10.555, 21.334], [-3.122, 7.555, 21.411], [-0.118, 8.558, 21.337], [0.885, 5.55, 21.244], [-6.132, 6.547, 21.321], [-5.126, 3.55, 21.244], [-2.121, 4.547, 21.332], [-1.121, 1.546, 21.394]]}}, {"contact_face": "(111)", "contact_strains_percent": [0.8, -3.0], "area_angstrom2": 80.1, "formula": "Ga20In20N45P45Zr50", "electron_barrier_eV": 0.57, "hole_barrier_eV": 1.17, "interface_energy_J_per_m2": 1.34, "k_mesh": [6, 2, 1], "largest_force_eV_per_angstrom": 0.043, "relaxation_settled": true, "thickest_mixed_layer_angstrom": 0.0, "contact_atoms": 95, "contact_atoms_over_3.6_angstrom_from_the_semiconductors": 72, "structure_from_the_learned_potential": {"lattice_angstrom": [[4.002, 4.002, 0.0], [-12.006, 8.004, 0.0], [4.463, -3.487, 39.86]], "species": ["Zr", "Zr", "Zr", "Zr", "Zr", "Zr", "Zr", "Zr", "Zr", "N", "N", "N", "N", "N", "N", "N", "N", "N", "Zr", "Zr", "Zr", "Zr", "Zr", "Zr", "Zr", "P", "P", "P", "P", "P", "In", "In", "In", "In", "In", "P", "P", "P", "P", "P", "Ga", "Ga", "Ga", "Ga", "Ga", "P", "P", "P", "P", "P", "In", "In", "In", "In", "In", "P", "P", "P", "P", "P", "Ga", "Ga", "Ga", "Ga", "Ga", "P", "P", "P", "P", "P", "In", "In", "In", "In", "In", "P", "P", "P", "P", "P", "Ga", "Ga", "Ga", "Ga", "Ga", "P", "P", "P", "P", "P", "In", "In", "In", "In", "In", "P", "P", "P", "P", "P", "Ga", "Ga", "Ga", "Ga", "Ga", "P", "P", "P", "P", "P", "Zr", "Zr", "Zr", "Zr", "Zr", "Zr", "Zr", "N", "N", "N", "N", "N", "N", "N", "N", "N", "Zr", "Zr", "Zr", "Zr", "Zr", "Zr", "Zr", "Zr", "Zr", "N", "N", "N", "N", "N", "N", "N", "N", "N", "Zr", "Zr", "Zr", "Zr", "Zr", "Zr", "Zr", "Zr", "Zr", "N", "N", "N", "N", "N", "N", "N", "N", "N", "Zr", "Zr", "Zr", "Zr", "Zr", "Zr", "Zr", "Zr", "Zr", "N", "N", "N", "N", "N", "N", "N", "N", "N"], "cartesian_positions_angstrom": [[-2.899, 8.592, -15.979], [-3.853, 5.517, -15.957], [-9.269, 6.715, -15.915], [-1.703, 3.167, -15.908], [-6.14, 7.634, -15.9], [-8.374, 9.837, -15.864], [-0.817, 6.28, -15.896], [0.505, 0.98, -15.841], [1.407, 4.087, -15.834], [-5.126, 4.153, -14.895], [-4.261, 7.306, -14.778], [-2.189, 4.973, -14.593], [-9.705, 8.456, -14.569], [-7.44, 6.268, -14.582], [3.181, 3.647, -14.487], [-6.454, 9.348, -14.509], [0.078, 2.782, -14.471], [0.914, 5.959, -14.456], [-3.695, 3.85, -13.414], [-7.003, 11.116, -13.327], [-4.412, 8.69, -13.347], [-7.828, 8.008, -13.306], [-0.462, 4.536, -13.28], [-1.349, 1.47, -13.224], [1.906, 2.238, -13.209], [-2.032, 7.986, -11.813], [-2.06, 3.79, -11.387], [-6.043, 8.056, -11.388], [-9.729, 8.118, -11.341], [1.564, 4.058, -11.323], [-2.005, 6.09, -10.074], [-5.967, 5.861, -10.044], [-5.971, 10.029, -9.808], [1.996, 2.064, -9.75], [-2.013, 1.974, -9.667], [-3.984, 5.99, -8.445], [-7.921, 5.994, -8.374], [-0.113, 6.017, -8.333], [-7.977, 10.055, -8.288], [0.014, 1.983, -8.228], [-7.955, 7.984, -7.039], [-4.026, 4.038, -7.055], [-3.988, 7.982, -7.078], [0.02, -0.006, -6.932], [-0.045, 4.04, -6.992], [-9.956, 8.0, -5.712], [-2.009, 8.006, -5.734], [-5.971, 8.003, -5.735], [1.981, 4.006, -5.71], [-2.039, 4.0, -5.717], [-6.003, 10.005, -4.164], [-2.001, 6.003, -4.164], [-6.003, 6.003, -4.164], [2.001, 2.001, -4.164], [-2.001, 2.001, -4.164], [-8.004, 6.003, -2.616], [0.0, 6.003, -2.616], [-4.002, 6.003, -2.616], [-8.004, 10.005, -2.616], [0.0, 2.001, -2.616], [-8.004, 8.004, -1.308], [-4.002, 4.002, -1.308], [-4.002, 8.004, -1.308], [0.0, 0.0, -1.308], [0.0, 4.002, -1.308], [-10.005, 8.004, 0.0], [-2.001, 8.004, 0.0], [-6.003, 8.004, 0.0], [2.001, 4.002, 0.0], [-2.001, 4.002, 0.0], [-6.003, 10.005, 1.549], [-2.001, 6.003, 1.549], [-6.003, 6.003, 1.549], [2.001, 2.001, 1.549], [-2.001, 2.001, 1.549], [-8.004, 6.003, 3.098], [0.0, 6.003, 3.098], [-4.002, 6.003, 3.098], [-8.004, 10.005, 3.098], [0.0, 2.001, 3.098], [-8.004, 8.004, 4.406], [-4.002, 4.002, 4.406], [-4.002, 8.004, 4.406], [0.0, 0.0, 4.406], [0.0, 4.002, 4.406], [-10.004, 8.003, 5.699], [-1.995, 7.961, 5.72], [-5.997, 8.003, 5.707], [1.989, 4.018, 5.727], [-2.0, 4.005, 5.73], [-5.952, 5.984, 7.213], [-5.999, 10.014, 7.24], [1.962, 1.995, 7.237], [-2.021, 2.02, 7.289], [-2.01, 5.981, 7.318], [-7.956, 5.951, 8.722], [-8.027, 10.03, 8.753], [-0.008, 1.947, 8.836], [-0.006, 6.018, 8.877], [-4.032, 5.985, 8.876], [-7.96, 7.976, 9.92], [0.124, 3.959, 10.093], [-3.938, 8.022, 10.12], [-8.034, 11.959, 10.168], [-4.127, 4.01, 10.221], [-9.855, 7.971, 11.309], [-6.048, 8.384, 11.327], [-1.91, 4.151, 11.389], [1.998, 3.99, 11.615], [-6.132, 4.159, 11.681], [-7.386, 7.198, 13.22], [-6.558, 10.368, 13.241], [-4.342, 8.049, 13.318], [0.041, 3.658, 13.326], [-2.961, 2.782, 13.33], [-2.188, 5.887, 13.346], [-9.785, 9.503, 13.346], [-7.958, 8.99, 14.446], [-4.802, 9.854, 14.459], [-0.38, 5.431, 14.504], [-3.452, 4.516, 14.534], [-5.711, 6.81, 14.524], [-11.001, 8.137, 14.533], [-1.284, 2.368, 14.549], [1.752, 3.167, 14.679], [-2.682, 7.58, 14.699], [-8.374, 10.809, 15.794], [-4.834, 3.232, 15.825], [-7.036, 5.423, 15.819], [1.412, 4.984, 15.84], [-4.008, 6.254, 15.88], [-9.227, 7.653, 15.873], [-6.177, 8.588, 15.88], [0.445, 1.83, 15.881], [-1.698, 4.135, 15.964], [-7.465, 7.218, 17.22], [-4.39, 8.101, 17.212], [-9.703, 9.446, 17.198], [-6.596, 10.363, 17.212], [0.093, 3.664, 17.233], [-0.83, 0.532, 17.222], [-2.172, 5.91, 17.241], [-3.043, 2.785, 17.223], [-5.301, 4.97, 17.235], [-11.028, 8.117, 18.562], [-7.918, 9.013, 18.56], [-1.25, 2.351, 18.568], [1.866, 3.232, 18.551], [-3.492, 4.563, 18.584], [-0.366, 5.465, 18.573], [-5.718, 6.782, 18.578], [-2.61, 7.668, 18.572], [-8.816, 5.896, 18.566], [-9.24, 7.68, 19.908], [-6.136, 8.565, 19.915], [0.558, 1.916, 19.893], [-8.342, 10.8, 19.898], [-1.689, 4.144, 19.904], [1.439, 5.034, 19.893], [-3.936, 6.35, 19.927], [-4.824, 3.245, 19.92], [-7.04, 5.453, 19.925], [-0.762, 0.596, 21.221], [-9.659, 9.476, 21.23], [-3.018, 2.827, 21.234], [0.111, 3.722, 21.227], [-5.255, 5.023, 21.275], [-2.141, 5.922, 21.26], [-7.468, 7.242, 21.272], [-4.365, 8.134, 21.281], [-6.564, 10.356, 21.254], [-10.99, 8.157, 22.577], [-7.899, 9.023, 22.61], [-1.183, 2.418, 22.547], [1.936, 3.289, 22.553], [-3.468, 4.588, 22.616], [-0.334, 5.488, 22.582], [-5.691, 6.809, 22.653], [-2.595, 7.703, 22.636], [-8.798, 5.9, 22.621]]}, "structure_relaxed_in_r2scan": {"lattice_angstrom": [[4.002, 4.002, 0.0], [-12.006, 8.004, 0.0], [4.438, -3.489, 39.806]], "species": ["Zr", "Zr", "Zr", "Zr", "Zr", "Zr", "Zr", "Zr", "Zr", "N", "N", "N", "N", "N", "N", "N", "N", "N", "Zr", "Zr", "Zr", "Zr", "Zr", "Zr", "Zr", "P", "P", "P", "P", "P", "In", "In", "In", "In", "In", "P", "P", "P", "P", "P", "Ga", "Ga", "Ga", "Ga", "Ga", "P", "P", "P", "P", "P", "In", "In", "In", "In", "In", "P", "P", "P", "P", "P", "Ga", "Ga", "Ga", "Ga", "Ga", "P", "P", "P", "P", "P", "In", "In", "In", "In", "In", "P", "P", "P", "P", "P", "Ga", "Ga", "Ga", "Ga", "Ga", "P", "P", "P", "P", "P", "In", "In", "In", "In", "In", "P", "P", "P", "P", "P", "Ga", "Ga", "Ga", "Ga", "Ga", "P", "P", "P", "P", "P", "Zr", "Zr", "Zr", "Zr", "Zr", "Zr", "Zr", "N", "N", "N", "N", "N", "N", "N", "N", "N", "Zr", "Zr", "Zr", "Zr", "Zr", "Zr", "Zr", "Zr", "Zr", "N", "N", "N", "N", "N", "N", "N", "N", "N", "Zr", "Zr", "Zr", "Zr", "Zr", "Zr", "Zr", "Zr", "Zr", "N", "N", "N", "N", "N", "N", "N", "N", "N", "Zr", "Zr", "Zr", "Zr", "Zr", "Zr", "Zr", "Zr", "Zr", "N", "N", "N", "N", "N", "N", "N", "N", "N"], "cartesian_positions_angstrom": [[-2.898, 8.552, -15.964], [-3.859, 5.482, -15.925], [-9.28, 6.69, -15.879], [-1.681, 3.137, -15.872], [-6.15, 7.589, -15.852], [-8.359, 9.801, -15.834], [-0.816, 6.252, -15.856], [0.529, 0.939, -15.808], [1.413, 4.082, -15.8], [-5.145, 4.118, -14.871], [-4.266, 7.277, -14.785], [-2.179, 4.945, -14.609], [-9.7, 8.416, -14.533], [-7.429, 6.242, -14.601], [3.2, 3.607, -14.499], [-6.475, 9.314, -14.523], [0.106, 2.757, -14.495], [0.939, 5.93, -14.484], [-3.638, 3.805, -13.417], [-6.996, 11.065, -13.242], [-4.413, 8.694, -13.347], [-7.822, 7.96, -13.284], [-0.429, 4.512, -13.284], [-1.316, 1.44, -13.235], [1.88, 2.195, -13.222], [-2.048, 8.014, -11.837], [-2.051, 3.812, -11.373], [-6.029, 8.121, -11.377], [-9.697, 8.152, -11.338], [1.592, 4.04, -11.356], [-2.015, 6.121, -10.099], [-5.985, 5.885, -10.078], [-5.996, 10.08, -9.806], [1.984, 2.08, -9.752], [-2.009, 1.966, -9.7], [-3.998, 6.002, -8.452], [-7.927, 6.008, -8.375], [-0.111, 6.021, -8.346], [-7.992, 10.065, -8.264], [0.002, 1.986, -8.217], [-7.962, 7.988, -7.039], [-4.026, 4.038, -7.072], [-3.996, 7.989, -7.089], [0.011, 0.004, -6.922], [-0.053, 4.047, -7.003], [-9.963, 8.002, -5.7], [-2.011, 8.008, -5.735], [-5.975, 8.005, -5.728], [1.97, 4.01, -5.701], [-2.045, 4.004, -5.713], [-6.003, 10.005, -4.164], [-2.001, 6.003, -4.164], [-6.003, 6.003, -4.164], [2.001, 2.001, -4.164], [-2.001, 2.001, -4.164], [-8.004, 6.003, -2.616], [0.0, 6.003, -2.616], [-4.002, 6.003, -2.616], [-8.004, 10.005, -2.616], [0.0, 2.001, -2.616], [-8.004, 8.004, -1.308], [-4.002, 4.002, -1.308], [-4.002, 8.004, -1.308], [0.0, 0.0, -1.308], [0.0, 4.002, -1.308], [-10.005, 8.004, 0.0], [-2.001, 8.004, 0.0], [-6.003, 8.004, 0.0], [2.001, 4.002, 0.0], [-2.001, 4.002, 0.0], [-6.003, 10.005, 1.549], [-2.001, 6.003, 1.549], [-6.003, 6.003, 1.549], [2.001, 2.001, 1.549], [-2.001, 2.001, 1.549], [-8.004, 6.003, 3.098], [0.0, 6.003, 3.098], [-4.002, 6.003, 3.098], [-8.004, 10.005, 3.098], [0.0, 2.001, 3.098], [-8.004, 8.004, 4.406], [-4.002, 4.002, 4.406], [-4.002, 8.004, 4.406], [0.0, 0.0, 4.406], [0.0, 4.002, 4.406], [-10.006, 8.013, 5.697], [-1.997, 7.972, 5.718], [-6.001, 8.011, 5.705], [1.988, 4.025, 5.726], [-2.003, 4.013, 5.727], [-5.961, 5.991, 7.221], [-6.01, 10.022, 7.245], [1.952, 2.002, 7.246], [-2.022, 2.027, 7.297], [-2.019, 5.989, 7.323], [-7.968, 5.98, 8.727], [-8.037, 10.042, 8.755], [-0.015, 1.965, 8.847], [-0.015, 6.03, 8.873], [-4.041, 6.007, 8.88], [-7.966, 8.001, 9.942], [0.116, 3.982, 10.105], [-3.96, 8.052, 10.121], [-8.043, 11.962, 10.182], [-4.128, 4.02, 10.223], [-9.874, 7.976, 11.309], [-6.06, 8.38, 11.342], [-1.923, 4.15, 11.389], [1.986, 4.014, 11.612], [-6.149, 4.132, 11.664], [-7.366, 7.211, 13.25], [-6.53, 10.354, 13.257], [-4.334, 8.051, 13.335], [0.044, 3.68, 13.333], [-2.936, 2.767, 13.33], [-2.167, 5.865, 13.358], [-9.758, 9.494, 13.357], [-7.941, 8.998, 14.495], [-4.78, 9.847, 14.494], [-0.376, 5.438, 14.545], [-3.434, 4.526, 14.567], [-5.702, 6.801, 14.582], [-10.969, 8.149, 14.559], [-1.27, 2.359, 14.586], [1.782, 3.178, 14.682], [-2.656, 7.601, 14.705], [-8.347, 10.832, 15.772], [-4.812, 3.24, 15.799], [-7.004, 5.442, 15.811], [1.426, 4.999, 15.817], [-3.969, 6.273, 15.88], [-9.207, 7.651, 15.855], [-6.17, 8.601, 15.864], [0.474, 1.862, 15.884], [-1.67, 4.141, 15.942], [-7.453, 7.223, 17.228], [-4.392, 8.102, 17.21], [-9.693, 9.434, 17.188], [-6.59, 10.364, 17.221], [0.098, 3.67, 17.231], [-0.817, 0.534, 17.214], [-2.158, 5.908, 17.239], [-3.033, 2.789, 17.222], [-5.287, 4.976, 17.231], [-11.021, 8.097, 18.595], [-7.92, 9.006, 18.557], [-1.237, 2.332, 18.575], [1.873, 3.229, 18.556], [-3.5, 4.561, 18.598], [-0.373, 5.436, 18.579], [-5.718, 6.78, 18.602], [-2.592, 7.672, 18.582], [-8.806, 5.894, 18.571], [-9.236, 7.669, 19.899], [-6.134, 8.57, 19.903], [0.546, 1.908, 19.872], [-8.344, 10.792, 19.882], [-1.691, 4.13, 19.889], [1.426, 5.023, 19.884], [-3.932, 6.343, 19.898], [-4.818, 3.219, 19.898], [-7.036, 5.448, 19.9], [-0.779, 0.578, 21.183], [-9.666, 9.477, 21.178], [-3.015, 2.823, 21.185], [0.101, 3.688, 21.197], [-5.253, 5.008, 21.234], [-2.157, 5.917, 21.22], [-7.468, 7.23, 21.227], [-4.345, 8.122, 21.234], [-6.569, 10.347, 21.209], [-10.987, 8.13, 22.549], [-7.906, 9.005, 22.574], [-1.203, 2.394, 22.518], [1.915, 3.255, 22.523], [-3.478, 4.558, 22.586], [-0.349, 5.478, 22.542], [-5.711, 6.794, 22.621], [-2.608, 7.689, 22.609], [-8.807, 5.879, 22.581]]}}, {"contact_face": "(111)", "contact_strains_percent": [4.7, 0.8], "area_angstrom2": 48.0, "formula": "Ga12In12N25P28Zr29", "electron_barrier_eV": 0.49, "hole_barrier_eV": 1.25, "interface_energy_J_per_m2": 1.25, "rough_electron_barriers_at_the_semiconductors_upper_and_lower_faces_from_the_field_in_its_middle_eV": [0.57, 0.4], "k_mesh": [6, 4, 1], "largest_force_eV_per_angstrom": 0.11, "relaxation_settled": true, "thickest_mixed_layer_angstrom": 0.0, "contact_atoms": 54, "contact_atoms_over_3.6_angstrom_from_the_semiconductors": 39, "structure_from_the_learned_potential": {"lattice_angstrom": [[4.002, 4.002, 0.0], [-8.004, 4.002, 0.0], [4.128, 0.225, 39.793]], "species": ["Zr", "Zr", "Zr", "Zr", "Zr", "N", "N", "N", "N", "N", "Zr", "Zr", "Zr", "Zr", "Zr", "P", "P", "P", "In", "In", "In", "P", "P", "P", "Ga", "Ga", "Ga", "P", "P", "P", "In", "In", "In", "P", "P", "P", "Ga", "Ga", "Ga", "P", "P", "P", "In", "In", "In", "P", "P", "P", "Ga", "Ga", "Ga", "P", "P", "P", "In", "In", "In", "P", "P", "P", "Ga", "Ga", "Ga", "P", "P", "P", "P", "Zr", "Zr", "Zr", "Zr", "N", "N", "N", "N", "N", "Zr", "Zr", "Zr", "Zr", "Zr", "N", "N", "N", "N", "N", "Zr", "Zr", "Zr", "Zr", "Zr", "N", "N", "N", "N", "N", "Zr", "Zr", "Zr", "Zr", "Zr", "N", "N", "N", "N", "N"], "cartesian_positions_angstrom": [[-0.266, 5.721, -15.928], [-1.028, 2.502, -15.916], [2.154, 3.342, -15.906], [-3.475, 4.953, -15.906], [-6.64, 4.125, -15.903], [-1.638, 4.354, -14.685], [1.626, 5.185, -14.629], [-4.808, 3.606, -14.593], [0.848, 1.996, -14.59], [-3.966, 6.8, -14.582], [-2.93, 3.037, -13.456], [0.239, 3.897, -13.384], [-0.466, 0.583, -13.364], [-5.375, 5.479, -13.36], [-2.074, 6.214, -13.335], [-6.476, 4.057, -11.453], [-1.711, 4.077, -11.444], [1.946, 3.882, -11.437], [-1.96, 1.988, -9.923], [-2.016, 6.057, -9.868], [-5.989, 5.971, -9.796], [-3.979, 2.041, -8.379], [-3.98, 5.98, -8.304], [-0.016, 2.0, -8.316], [-3.98, 3.991, -6.997], [-0.008, 0.001, -7.005], [-0.002, 4.028, -7.046], [-5.998, 3.999, -5.726], [1.989, 4.002, -5.729], [-1.982, 4.005, -5.72], [-2.001, 6.003, -4.164], [2.001, 2.001, -4.164], [-2.001, 2.001, -4.164], [-4.002, 2.001, -2.616], [-4.002, 6.003, -2.616], [0.0, 2.001, -2.616], [-4.002, 4.002, -1.308], [0.0, 0.0, -1.308], [0.0, 4.002, -1.308], [-6.003, 4.002, 0.0], [2.001, 4.002, 0.0], [-2.001, 4.002, 0.0], [-2.001, 6.003, 1.549], [2.001, 2.001, 1.549], [-2.001, 2.001, 1.549], [-4.002, 2.001, 3.098], [-4.002, 6.003, 3.098], [0.0, 2.001, 3.098], [-4.002, 4.002, 4.406], [0.0, 0.0, 4.406], [0.0, 4.002, 4.406], [-6.011, 4.024, 5.72], [2.004, 3.995, 5.712], [-1.995, 3.978, 5.716], [-2.022, 6.003, 7.219], [-1.966, 1.975, 7.272], [1.97, 2.025, 7.285], [-0.014, 5.977, 8.762], [-4.005, 5.967, 8.799], [-0.003, 1.976, 8.9], [-3.973, 3.937, 10.08], [-0.143, 4.037, 10.112], [-7.767, 3.911, 10.121], [-5.78, 3.898, 11.549], [-2.187, 4.278, 11.561], [1.167, 4.305, 11.997], [3.284, 4.082, 12.195], [-3.765, 3.092, 13.429], [-2.97, 6.319, 13.435], [-6.315, 5.57, 13.505], [-0.689, 3.828, 13.65], [-4.375, 4.975, 14.631], [-1.116, 5.746, 14.688], [-2.008, 2.58, 14.805], [-7.391, 4.149, 14.854], [1.175, 3.267, 14.892], [-4.884, 6.834, 15.973], [0.746, 5.179, 16.011], [-5.617, 3.604, 16.049], [-0.132, 1.921, 16.06], [-2.517, 4.456, 16.084], [2.558, 4.624, 17.358], [-6.215, 5.468, 17.351], [-3.796, 3.056, 17.37], [-0.63, 3.847, 17.364], [-3.018, 6.302, 17.357], [-1.153, 5.721, 18.661], [-1.971, 2.52, 18.657], [-7.56, 4.108, 18.654], [-4.358, 4.931, 18.659], [1.232, 3.312, 18.658], [0.697, 5.171, 19.967], [-0.103, 1.97, 19.967], [-5.699, 3.584, 19.961], [-2.497, 4.378, 19.962], [-4.906, 6.777, 19.963], [-3.042, 6.24, 21.26], [-3.845, 3.036, 21.261], [2.551, 4.629, 21.258], [-6.247, 5.436, 21.258], [-0.646, 3.833, 21.261], [-1.187, 5.698, 22.562], [-1.989, 2.489, 22.563], [-7.584, 4.094, 22.562], [-4.375, 4.889, 22.558], [1.216, 3.292, 22.568]]}, "structure_relaxed_in_r2scan": {"lattice_angstrom": [[4.002, 4.002, 0.0], [-8.004, 4.002, 0.0], [4.142, 0.227, 39.736]], "species": ["Zr", "Zr", "Zr", "Zr", "Zr", "N", "N", "N", "N", "N", "Zr", "Zr", "Zr", "Zr", "Zr", "P", "P", "P", "In", "In", "In", "P", "P", "P", "Ga", "Ga", "Ga", "P", "P", "P", "In", "In", "In", "P", "P", "P", "Ga", "Ga", "Ga", "P", "P", "P", "In", "In", "In", "P", "P", "P", "Ga", "Ga", "Ga", "P", "P", "P", "In", "In", "In", "P", "P", "P", "Ga", "Ga", "Ga", "P", "P", "P", "P", "Zr", "Zr", "Zr", "Zr", "N", "N", "N", "N", "N", "Zr", "Zr", "Zr", "Zr", "Zr", "N", "N", "N", "N", "N", "Zr", "Zr", "Zr", "Zr", "Zr", "N", "N", "N", "N", "N", "Zr", "Zr", "Zr", "Zr", "Zr", "N", "N", "N", "N", "N"], "cartesian_positions_angstrom": [[-0.273, 5.718, -15.893], [-1.037, 2.507, -15.869], [2.152, 3.35, -15.867], [-3.471, 4.952, -15.877], [-6.636, 4.12, -15.862], [-1.643, 4.353, -14.665], [1.598, 5.182, -14.616], [-4.812, 3.589, -14.604], [0.844, 2.003, -14.603], [-3.967, 6.801, -14.587], [-2.96, 3.034, -13.412], [0.238, 3.859, -13.362], [-0.459, 0.59, -13.366], [-5.357, 5.467, -13.376], [-2.108, 6.196, -13.322], [-6.476, 4.065, -11.483], [-1.682, 4.087, -11.458], [1.96, 3.879, -11.445], [-1.97, 1.994, -9.971], [-2.018, 6.068, -9.899], [-5.982, 5.95, -9.825], [-3.98, 2.04, -8.383], [-3.978, 5.981, -8.302], [-0.018, 1.999, -8.333], [-3.981, 3.988, -7.007], [-0.007, 0.004, -7.017], [-0.005, 4.024, -7.061], [-6.0, 4.0, -5.72], [1.988, 4.004, -5.726], [-1.983, 4.004, -5.715], [-2.001, 6.003, -4.164], [2.001, 2.001, -4.164], [-2.001, 2.001, -4.164], [-4.002, 2.001, -2.616], [-4.002, 6.003, -2.616], [0.0, 2.001, -2.616], [-4.002, 4.002, -1.308], [0.0, 0.0, -1.308], [0.0, 4.002, -1.308], [-6.003, 4.002, 0.0], [2.001, 4.002, 0.0], [-2.001, 4.002, 0.0], [-2.001, 6.003, 1.549], [2.001, 2.001, 1.549], [-2.001, 2.001, 1.549], [-4.002, 2.001, 3.098], [-4.002, 6.003, 3.098], [0.0, 2.001, 3.098], [-4.002, 4.002, 4.406], [0.0, 0.0, 4.406], [0.0, 4.002, 4.406], [-6.011, 4.031, 5.718], [2.006, 4.004, 5.706], [-1.995, 3.986, 5.717], [-2.018, 6.01, 7.232], [-1.962, 1.978, 7.282], [1.979, 2.035, 7.292], [-0.008, 5.992, 8.764], [-3.998, 5.997, 8.814], [0.008, 2.005, 8.902], [-3.964, 3.962, 10.082], [-0.139, 4.058, 10.155], [-7.758, 3.949, 10.154], [-5.757, 3.877, 11.558], [-2.185, 4.269, 11.577], [1.177, 4.378, 12.029], [3.296, 4.108, 12.223], [-3.759, 3.073, 13.448], [-2.967, 6.292, 13.459], [-6.344, 5.505, 13.513], [-0.691, 3.802, 13.663], [-4.404, 4.956, 14.651], [-1.118, 5.715, 14.702], [-2.01, 2.557, 14.841], [-7.412, 4.118, 14.879], [1.156, 3.256, 14.896], [-4.904, 6.819, 15.932], [0.738, 5.174, 15.985], [-5.618, 3.572, 16.029], [-0.147, 1.908, 16.042], [-2.538, 4.456, 16.053], [2.554, 4.609, 17.355], [-6.228, 5.456, 17.341], [-3.799, 3.04, 17.366], [-0.636, 3.836, 17.366], [-3.032, 6.299, 17.352], [-1.159, 5.717, 18.67], [-1.983, 2.513, 18.667], [-7.555, 4.09, 18.669], [-4.361, 4.918, 18.661], [1.246, 3.326, 18.674], [0.689, 5.167, 19.95], [-0.106, 1.968, 19.921], [-5.7, 3.57, 19.947], [-2.499, 4.385, 19.948], [-4.906, 6.766, 19.941], [-3.055, 6.242, 21.226], [-3.84, 3.034, 21.212], [2.555, 4.628, 21.227], [-6.256, 5.431, 21.204], [-0.64, 3.819, 21.206], [-1.191, 5.693, 22.531], [-1.983, 2.495, 22.536], [-7.576, 4.095, 22.543], [-4.373, 4.886, 22.532], [1.219, 3.288, 22.554]]}}], "notes_on_the_results": {"notes": ["in cells 1, 2 and 3 the two interfaces together are rich in the semiconductor's anions, as the search could choose among a face's endings and add atoms; a real contact with fewer to draw on could have another barrier", "the search could add or remove atoms at the chemical potentials given, as if from a reservoir, and the interface energy includes what that gained; had the two crystals been their only source, with pure elements left over or the alloy's proportions shifted, the same cells would give 2.14 J/m², or less if those elements reacted in turn", "along (001) this ordered alloy is a stack of pure planes, and the search tried only three of each face's four endings, so which parent compound's layer meets the contact, and a surplus of up to a plane, may come from that limit or from only a slight preference"]}, "run_times": ["structure search with the learned potential PET-MAD, 3 runs (106 to 182 atoms): 538 to 881 s each on 16 vCPUs (AMD EPYC).", "r²SCAN relaxation in our DFT code, 3 runs (106 to 182 atoms): 160 to 656 s each on 16 vCPUs (AMD EPYC).", "r²SCAN single point in our DFT code (182 atoms): 1,592 s on 16 vCPUs (AMD EPYC).", "r²SCAN single point in our DFT code, 2 runs (106 to 180 atoms): 133 to 188 s each on 16 vCPUs (AMD EPYC)."]}